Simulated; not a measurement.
{"formula": "La3Pd4Sn4", "space_group": "Immm", "property": "orbital make-up of the electronic states", "method": {"name": "r²SCAN, with Löwdin's projections of the states", "program": "our DFT code", "known_error": "In our tests on 61 crystals, our DFT code and VASP agreed within 0.05 eV on a centre and 1 point on a share nine times in ten, but another choice of orbitals often changes a share by 10 to 60% of itself, and typically moves a centre by 0.1 eV, or by 0.3 for an early metal's d and 0.7 for a metal's p."}, "notes": ["Our DFT code projects the states on free atoms' orbitals, made orthogonal by Löwdin's method, and our own script averages over energy, so counts and shares are approximate.", "A shell's centre is the mean energy of the middle 80% of its filled states, over all its element's atoms, and its marks are the means around their 10% and 90% points. Its count includes its share of the bonds, so a formally empty shell has one too.", "Energies are from the Fermi level, and states are counted down to −12 eV, or −17 for La 5d, Sn 5s and Sn 5p. A shell may have gaps between its marks, so its centre is a mean and needn't be a level. Weight in a distant band can pull a mark far out, and the centre too.", "Densities of states are of both spins, and are converged to about 5%, except beside narrow peaks and in dips. Those at the Fermi level are averaged over about 0.1 eV, so beside a steep edge they take in its tail.", "The rest of the states lies in shells that aren't named, such as most elements' outer s, or in no orbital, as between the atoms. Most metals' empty p shells aren't projected on, so their neighbours' counts and shares take in part of that weight.", "The d shell of La is wide enough to take in part of the neighbours' states, so its weight in the filled states and at the Fermi level can be too high.", "The f shell of La is empty in the free atom, so its count is mixed in from other states, and its weight in the filled states and at the Fermi level depends much on the projection.", "These states are calculated without spin–orbit coupling, which would split Sn 5p."], "values": {"filled_shells": {"La 5d": {"electrons_per_atom": 2.1, "centre_eV": -2.38, "lower_mark_eV": -6.2, "upper_mark_eV": -0.2}, "La 4f": {"electrons_per_atom": 0.2, "centre_eV": -1.95, "lower_mark_eV": -4.3, "upper_mark_eV": -0.2}, "Pd 4d": {"electrons_per_atom": 9.3, "centre_eV": -3.48, "lower_mark_eV": -4.5, "upper_mark_eV": -2.3}, "Sn 5s": {"electrons_per_atom": 1.4, "centre_eV": -7.76, "lower_mark_eV": -9.6, "upper_mark_eV": -2.7}, "Sn 5p": {"electrons_per_atom": 2.6, "centre_eV": -3.05, "lower_mark_eV": -5.9, "upper_mark_eV": -0.7}}, "states_at_the_fermi_level_per_eV_per_atom": 0.62, "mean_states_per_eV_per_atom_in_ranges_from_the_fermi_level": {"−1.5 to 0 eV": 0.44, "−0.3 to 0 eV": 0.55, "0 to 0.3 eV": 0.64, "0 to 1.5 eV": 0.63}, "shares_at_the_fermi_level_percent": {"La 5d": 39, "Sn 5p": 24, "Pd 4d": 11, "La 4f": 5, "Sn 5s": 4, "the rest": 17}, "states_at_the_fermi_level_per_eV_per_atom_of_its_element": {"La 5d": 0.88, "La 4f": 0.12, "Pd 4d": 0.18, "Sn 5s": 0.069, "Sn 5p": 0.42}}, "structure": {"cell": {"a": 4.422, "b": 7.494, "c": 15.528}, "sites": [["La", "2a", 0, 0, 0], ["La", "4j", 0.5, 0, 0.3797], ["Pd", "4h", 0, 0.196, 0.5], ["Pd", "4i", 0, 0, 0.2183], ["Sn", "8l", 0, 0.3016, 0.3312]], "relaxed_in": "r²SCAN", "starting_structure": "a calculated one from the Alexandria database"}, "ground_state": {"method": "r²SCAN", "program": "our DFT code", "energy_above_hull_meV_per_atom": 84, "magnetic_order": "none"}, "notes_on_the_results": {"notes": ["Within 1.5 eV of the Fermi level the density of states, per eV and atom and averaged over about 0.1 eV, is highest (1.07) at the upper end of that range. Within 1.5 eV of the Fermi level it is lowest (0.37) at −1.05 eV.", "The remaining notes are on the crystal's structure and ground state.", "Another structure of this formula, one built by analogy with a form of La₃Pd₄Ge₄, in space group Immm too but with its atoms arranged differently, lies 49 meV per atom below the crystal."]}, "run_times": {"this_property": ["Our DFT code, r²SCAN single point with density of states (11 atoms, 8×8×8 k-mesh, 16×16×16 k-mesh for the density of states): 94 s on 16 vCPUs (Intel Xeon)."]}}